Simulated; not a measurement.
{"formula": "C13H9Cu2N3O4", "space_group": "Pc", "property": "effective masses", "method": {"name": "r²SCAN+rVV10 without spin–orbit coupling or phonons, as the bare bands' conductivity masses, averaged over each edge's carriers at 300 K", "program": "The DFT code and BoltzTraP2 26.3.1"}, "notes": ["A carrier's mass is the harmonic mean over directions.", "The distance to the next band is the least at one k-point, among the states within 0.1 eV of the edge.", "A density-of-states mass gives the effective density of states at 300 K, and can lie under the conductivity mass where a band isn't parabolic.", "Values are capped at 50 mₑ. A heavier mass is only rough, and the interpolation's noise can make it far too light.", "Coordinates of k are in the reciprocal axes of the conventional cell.", "The remaining notes are on the crystal's structure and ground state.", "r²SCAN binds monovalent Cu in oxides too weakly against divalent Cu and the metal, by about 0.1 eV for each Cu atom in our test against measurement. So it makes Cu₂O unstable against CuO and Cu, though the real one is stable.", "r²SCAN+rVV10 puts Cu's and Ag's filled d levels too high, so such a compound's gap is typically 0.6 to 1.1 eV too narrow, and can close."], "caution": "Some of these results are doubtful; see the notes after them.", "structure": {"cell": {"a": 10.385, "b": 5.202, "c": 12.101, "beta": 106.74}, "sites": [["Cu", "2a", 0, 0.0662, 0], ["Cu", "2a", 0.3122, 0.4244, 0.1914], ["C", "2a", 0.124, 0.1694, 0.5699], ["C", "2a", 0.3196, 0.1082, 0.3823], ["C", "2a", 0.3657, 0.0842, 0.9626], ["C", "2a", 0.4682, 0.2455, 0.9514], ["C", "2a", 0.4687, 0.0103, 0.7817], ["C", "2a", 0.5184, 0.2098, 0.8575], ["C", "2a", 0.5243, 0.4473, 0.0399], ["C", "2a", 0.7934, 0.0609, 0.1426], ["C", "2a", 0.8044, 0.2894, 0.3273], ["C", "2a", 0.8532, 0.2605, 0.2323], ["C", "2a", 0.8531, 0.4871, 0.4044], ["C", "2a", 0.9544, 0.4262, 0.222], ["C", "2a", 0.9992, 0.3824, 0.8034], ["O", "2a", 0.4914, 0.4599, 0.13], ["O", "2a", 0.6103, 0.4009, 0.5141], ["O", "2a", 0.7059, 0.0847, 0.6645], ["O", "2a", 0.8281, 0.0532, 0.0517], ["N", "2a", 0.2012, 0.3283, 0.6143], ["N", "2a", 0.3717, 0.1486, 0.2938], ["N", "2a", 0.9476, 0.6522, 0.3925], ["H", "2a", 0.0771, 0.2495, 0.797], ["H", "2a", 0.2401, 0.2368, 0.3888], ["H", "2a", 0.3215, 0.1063, 0.033], ["H", "2a", 0.5086, 0.0261, 0.2099], ["H", "2a", 0.5966, 0.3314, 0.8436], ["H", "2a", 0.6526, 0.2585, 0.5821], ["H", "2a", 0.7276, 0.1631, 0.3406], ["H", "2a", 0.8141, 0.4813, 0.977], ["H", "2a", 0.9983, 0.4103, 0.1512]], "relaxed_in": "r²SCAN+rVV10", "starting_structure": "a measured one from the Crystallography Open Database"}, "values": {"electron_mass_mₑ": 2.5, "electron_masses_by_direction_mₑ": {"along b": 1.2, "normal to the ab plane": 3.4, "along a": 17}, "electron_density_of_states_mass_mₑ": 2.8, "effective_density_of_conduction_states_at_300_K_per_cm3": 1.2e+20, "conduction_bottom_at": "zone-boundary point k = (0.5, 0, 0)", "distance_to_the_next_conduction_band_eV": 0.0, "hole_mass_mₑ": "over 50", "hole_masses_by_direction_mₑ": {"along b": "over 50", "at 8° from [10−1]": "over 50", "at 17° from [101]": "over 50"}, "hole_density_of_states_mass_mₑ": 23, "effective_density_of_valence_states_at_300_K_per_cm3": 2.8e+21, "valence_top_at": "Γ", "distance_to_the_next_valence_band_eV": 0.0}, "ground_state": {"method": "r²SCAN+rVV10", "program": "dft", "energy_above_hull_meV_per_atom": 237, "magnetic_order": "none"}, "notes_on_the_results": {"notes": ["The valence band comes within 0.02 eV of its top at the zone-boundary point k = (0.5, 0, 0) too.", "Holes, whose edge lies at Γ: 58 mₑ along b, 110 at 8° from [10−1] and 180 at 17° from [101], with a harmonic mean of 92. Their band comes within 0.02 eV of that edge at the zone-boundary point k = (0.5, 0, 0), where the gap counts as direct. Their density-of-states mass, with all bands and valleys, is 23.3 mₑ. At the edge's own wavevector, the next band lies 0.02 eV lower. Among the states within 0.1 eV of the edge, that vertical distance falls to zero.", "The gap of these bands, 1.62 eV, is well under HSE06's with spin–orbit coupling, 2.86, so their edges may be other states than the real ones, or have other shapes.", "The remaining notes are on the crystal's structure and ground state.", "Its volume ends 5% smaller than in the measured structure from which it began.", "The crystal's strongest bonds, judged by their lengths, formed layers before its relaxation, and now form a three-dimensional network."], "on_the_method": {"known_error": "We have no test on bands as narrow as its holes', whose masses depend strongly on the functional, and whose real carriers often hop as small polarons."}}, "run_times": {"this_property": ["r²SCAN+rVV10 single point with band energies, 6 runs (62 atoms, 18 k-points): from 20 s (bands at 12 k-points) to 3.6 min (bands at 320 k-points) on 16 vCPUs (AMD EPYC), summing to 11 min.", "BoltzTraP2, band interpolation and Boltzmann transport (62 atoms, 8 bands, 339 irreducible k-points): 15 s on 4 vCPUs (AMD EPYC).", "Together these used 2.9 vCPU-hours."]}}